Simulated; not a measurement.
{"title": "The residual resistivity of amorphous Ru24Ta36N40", "composition, at.%": {"Ru": 24.3, "Ta": 35.7, "N": 40.0}, "series": ["The residual resistivity of amorphous Ru–Ta–N with Ru:Ta about 2:3", "The residual resistivity of amorphous Ru–Ta–N with about 40 at.% N"], "method": "The Kubo–Greenwood formula, summed by our own script on the levels and velocities of plane-wave PAW DFT in VASP 6.6.1, in r²SCAN, PBEsol and LDA, all on structures that PBEsol relaxed at 520 eV on 2×2×2 k-points. Each method has one self-consistent run on each cell, on 8 other inequivalent k-points, at 400 eV, with a Gaussian smearing of 0.1 eV and the PBE PAW datasets N, Ru and Ta. The runs have no spin, and no moments were tried. A periodic cell conducts perfectly by itself, so each one's conductivity, as a mean over directions, was summed with an added scattering rate η of 0.1 to 0.5 eV (a Lorentzian's half width), and fitted to 1/(ρ + aη) + cη. The result is the cells' mean ρ, and the extrapolation is our own. The atoms are at rest, so it leaves out phonons, as well as grain boundaries, surfaces, spin–orbit coupling and localisation beyond the cell.", "structures found by": "Three glasses of 140 atoms in a cube were quenched on the learned potential PET-MAD-XS, which has no spin, with every mass set to 40 u. Each random packing was held at 4200 K for 4 ps, cooled to 1260 K at a fixed volume, in 20 ps, and then further at zero pressure. The learned potential PET-MAD relaxed its atoms, and PBEsol then relaxed those and its volume. That is a far faster quench than any real one, and a deposited film may be less dense, differently ordered, partly crystalline or of several phases.", "our tests": "We haven't tested the size of the glass's cell, or the speed of its quench.", "lab check": "This method missed its lab check on glasses. r²SCAN (or PBEsol, for one with moments) was off by a factor of 1.5 on average, where our limit for passing is 1.35, against the measured resistivities of 14 amorphous alloys of transition metals with Si, Al or N. It was too low for 12 of them, and sevenfold too low for the richest in Si. It also put two of Ti with Si in the wrong order, among three pairs that differ only in composition. All were of two elements, only one had N, and none had Cu, Ru, Rh, Ir, B, C, O or two transition metals.", "doubts": ["Some of these results are doubtful; see the notes after them."], "results": {"r²SCAN": {"the residual resistivity, in µΩ·cm": 371, "the same from each cell alone, µΩ·cm": [362, 339, 413], "the same from η of 0.2 to 0.6 eV, µΩ·cm": 363, "states at the Fermi level, per eV and atom": 0.36}, "PBEsol": {"the residual resistivity, in µΩ·cm": 332, "the same from each cell alone, µΩ·cm": [317, 311, 368], "the same from η of 0.2 to 0.6 eV, µΩ·cm": 324, "states at the Fermi level, per eV and atom": 0.4}, "LDA": {"the residual resistivity, in µΩ·cm": 326, "the same from each cell alone, µΩ·cm": [311, 306, 362], "the same from η of 0.2 to 0.6 eV, µΩ·cm": 318, "states at the Fermi level, per eV and atom": 0.4}}, "the methods' range, as % of their mean": 13, "each element's rough share of the states at the Fermi level within the atoms' spheres, in r²SCAN, %": {"Ru": 52, "Ta": 40, "N": 7}, "the relaxed cells, in PBEsol": {"density, g/cm³": 12.3, "shortest and typical distance from an atom of the first element to the nearest of the second, Å": {"Ru–Ru": [2.42, 2.59], "Ru–Ta": [2.36, 2.6], "Ru–N": [1.95, 2.07], "Ta–Ta": [2.72, 2.99], "Ta–N": [1.88, 2.03], "N–N": [2.42, 2.69]}}, "the first cell": {"vectors, Å": [[12.119, 0.0, 0.0], [0.0, 12.119, 0.0], [0.0, 0.0, 12.119]], "atoms, Å": [["N", 7.31, 11.28, 4.3], ["N", 1.0, 4.96, 0.61], ["N", 5.02, 4.92, 1.72], ["N", 0.97, 1.41, 11.42], ["N", 11.52, 2.32, 2.96], ["N", 3.96, 2.67, 0.28], ["N", 10.45, 3.8, 5.28], ["N", 9.92, 1.63, 10.76], ["N", 9.73, 0.95, 4.76], ["N", 5.59, 8.63, 5.21], ["N", 0.98, 10.04, 2.05], ["N", 8.56, 8.94, 4.73], ["N", 1.96, 7.55, 0.57], ["N", 11.97, 11.54, 8.85], ["N", 11.7, 7.47, 10.9], ["N", 6.58, 5.73, 3.57], ["N", 7.17, 3.46, 0.68], ["N", 9.2, 5.68, 10.61], ["N", 2.2, 3.74, 10.33], ["N", 3.87, 5.47, 11.4], ["N", 7.43, 0.69, 7.78], ["N", 6.52, 0.16, 1.86], ["N", 1.2, 9.93, 11.14], ["N", 5.16, 2.34, 2.87], ["N", 2.49, 4.81, 3.17], ["N", 7.93, 3.35, 9.62], ["N", 8.02, 2.21, 2.94], ["N", 10.52, 8.94, 1.2], ["N", 3.22, 7.44, 3.13], ["N", 2.95, 3.77, 7.63], ["N", 11.29, 1.66, 6.97], ["N", 9.83, 4.43, 1.71], ["N", 3.4, 8.0, 10.25], ["N", 8.2, 11.05, 9.98], ["N", 1.8, 6.24, 9.22], ["N", 1.35, 2.86, 5.07], ["N", 0.43, 0.17, 4.89], ["N", 8.85, 8.33, 10.73], ["N", 2.03, 1.76, 2.17], ["N", 6.36, 7.18, 9.11], ["N", 2.21, 6.42, 5.85], ["N", 3.7, 9.08, 7.65], ["N", 10.1, 9.0, 8.43], ["N", 4.32, 6.39, 7.29], ["N", 0.39, 4.64, 6.79], ["N", 5.17, 7.93, 0.47], ["N", 1.14, 8.81, 8.4], ["N", 6.94, 9.66, 7.74], ["N", 9.05, 10.96, 6.67], ["N", 6.84, 8.3, 2.68], ["N", 1.9, 1.41, 7.98], ["N", 11.79, 3.14, 9.43], ["N", 11.1, 5.41, 8.76], ["N", 10.68, 10.88, 11.18], ["N", 6.64, 5.83, 11.65], ["N", 8.55, 6.78, 1.47], ["Ru", 4.75, 0.49, 5.69], ["Ru", 11.48, 5.95, 3.81], ["Ru", 0.78, 7.7, 5.26], ["Ru", 9.77, 0.34, 0.21], ["Ru", 4.82, 9.41, 11.07], ["Ru", 2.44, 10.69, 0.5], ["Ru", 5.11, 10.32, 8.57], ["Ru", 8.65, 5.57, 3.16], ["Ru", 4.89, 3.12, 4.77], ["Ru", 10.39, 8.04, 4.98], ["Ru", 10.07, 2.91, 0.25], ["Ru", 6.71, 9.31, 0.86], ["Ru", 5.22, 1.59, 11.21], ["Ru", 2.38, 11.74, 5.18], ["Ru", 6.76, 2.16, 6.43], ["Ru", 6.41, 11.44, 10.68], ["Ru", 11.93, 8.38, 2.9], ["Ru", 10.86, 10.72, 2.3], ["Ru", 11.41, 6.34, 7.0], ["Ru", 3.99, 7.22, 5.3], ["Ru", 7.62, 6.48, 7.34], ["Ru", 3.59, 1.16, 3.47], ["Ru", 6.84, 4.72, 5.4], ["Ru", 4.36, 10.08, 5.84], ["Ru", 8.19, 3.96, 7.63], ["Ru", 1.99, 9.78, 6.77], ["Ru", 10.77, 1.29, 8.94], ["Ru", 8.2, 11.16, 2.26], ["Ru", 12.08, 10.3, 4.85], ["Ru", 5.93, 3.21, 9.24], ["Ru", 3.18, 11.99, 7.75], ["Ru", 3.8, 10.79, 2.99], ["Ru", 3.74, 11.8, 10.33], ["Ru", 0.08, 1.53, 1.21], ["Ta", 8.62, 2.94, 4.81], ["Ta", 5.09, 11.36, 0.82], ["Ta", 4.44, 5.55, 3.69], ["Ta", 1.31, 4.89, 4.94], ["Ta", 3.5, 3.28, 2.16], ["Ta", 5.53, 0.79, 8.5], ["Ta", 4.85, 4.44, 7.23], ["Ta", 8.72, 8.81, 6.88], ["Ta", 6.46, 0.99, 3.76], ["Ta", 9.85, 1.19, 2.64], ["Ta", 1.1, 4.52, 8.69], ["Ta", 2.51, 9.66, 9.6], ["Ta", 11.69, 4.1, 1.97], ["Ta", 5.06, 6.92, 10.74], ["Ta", 2.44, 7.29, 7.66], ["Ta", 6.64, 3.82, 2.66], ["Ta", 0.6, 0.13, 7.09], ["Ta", 9.97, 10.87, 9.24], ["Ta", 8.49, 5.07, 0.34], ["Ta", 9.28, 0.85, 6.83], ["Ta", 5.56, 8.02, 7.26], ["Ta", 3.56, 8.57, 1.41], ["Ta", 11.62, 2.13, 4.97], ["Ta", 6.43, 6.6, 1.53], ["Ta", 0.21, 8.62, 0.17], ["Ta", 9.12, 9.84, 12.04], ["Ta", 6.9, 11.28, 6.46], ["Ta", 2.24, 9.17, 3.94], ["Ta", 9.47, 10.88, 4.54], ["Ta", 0.32, 11.73, 10.78], ["Ta", 2.66, 1.07, 0.34], ["Ta", 7.41, 1.45, 0.63], ["Ta", 0.48, 3.36, 11.35], ["Ta", 2.05, 6.04, 11.2], ["Ta", 9.0, 8.45, 2.6], ["Ta", 10.31, 7.16, 9.61], ["Ta", 6.02, 9.91, 3.57], ["Ta", 7.36, 5.43, 9.7], ["Ta", 8.15, 1.27, 9.77], ["Ta", 11.71, 8.98, 7.17], ["Ta", 2.83, 2.25, 6.18], ["Ta", 9.91, 3.85, 10.01], ["Ta", 3.19, 2.48, 9.22], ["Ta", 10.78, 3.64, 7.43], ["Ta", 1.53, 6.39, 2.21], ["Ta", 5.36, 4.09, 11.87], ["Ta", 1.16, 11.91, 2.87], ["Ta", 7.29, 9.0, 9.74], ["Ta", 9.48, 5.61, 5.72], ["Ta", 7.12, 7.38, 4.72]]}, "notes_on_the_results": {"doubts": ["Above about 300 µΩ·cm, localisation and the functionals' too small gaps matter, so the true value may be far higher.", "A relaxation stopped early, with forces of up to 0.32 eV/Å and pressures of up to 0.2 GPa."]}, "run_times": ["melting and quenching, on the learned potential PET-MAD-XS, 3 runs (140 atoms): 860 to 1,343 s each on 4 vCPUs (AMD EPYC, Intel Xeon).", "relaxations with the learned potential PET-MAD, and not DFT, 3 runs (140 atoms): 20 to 48 s each on 4 vCPUs (Intel Xeon).", "PBEsol relaxation, in VASP, 10 runs (140 atoms): 1,643 to 3,712 s each on 32 vCPUs (AMD EPYC, Intel Xeon).", "r²SCAN single point with optical matrix elements, in VASP, 3 runs (140 atoms): 820 to 987 s each on 32 vCPUs (AMD EPYC).", "PBEsol single point with optical matrix elements, in VASP, 3 runs (140 atoms): 635 to 1,096 s each on 32 vCPUs (AMD EPYC, Intel Xeon).", "LDA single point with optical matrix elements, in VASP, 3 runs (140 atoms): 748 to 851 s each on 32 vCPUs (AMD EPYC, Intel Xeon)."]}